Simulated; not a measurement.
{"formula": "Sc3S4", "space_group": "C2/m", "property": "surface energy and work function", "of": {"face": "(1 0 0)", "termination": "half a plane of Sc, with 2 S at 1.53 Å beneath it as cut"}, "method": {"name": "r²SCAN on a slab", "program": "dft", "known_error": "In our r²SCAN tests, work functions were 0.2 eV too low on average and up to 0.7 (37 faces of 16 crystals), and five elements' mean surface energies within 21% of measurement; compounds' are untested."}, "notes": ["The surface stress is rough: in our test on one face of a metal, it went from 0.8 to 1.9 N/m with the mesh and the thickness.", "The cut leaves half of one plane on each side, and a face that ends in a whole plane can have very different values.", "The cut breaks 12.7 Sc–S (2.56 to 2.60 Å) bonds per nm², for the two new faces together.", "The slab is bare and stoichiometric. A learned potential (PET-OMat) chose its cut and starting positions, from which r²SCAN relaxed it. A reconstruction may have been missed, and no other thickness was tried."], "values": {"surface_energy_J_per_m2": 0.93, "work_function_eV": 2.09, "tensile_surface_stress_averaged_over_directions_N_per_m": -0.4, "outer_atoms_move_out_from_slab_middle_A": {"Sc": -0.49}}, "structure": {"cell": {"a": 12.216, "b": 3.68, "c": 6.402, "beta": 101.36}, "sites": [["Sc", "2a", 0, 0, 0], ["Sc", "4i", 0.245, 0, 0.742], ["S", "4i", 0.1302, 0, 0.3652], ["S", "4i", 0.3754, 0, 0.1214]], "relaxed_in": "r²SCAN", "starting_structure": "a guess, made by putting other elements into another crystal's structure, and relaxing or resizing it with learned potentials", "slab": {"atoms": 42, "thickness_A": 18.0, "surface_cell": {"a": 7.36, "b": 7.38, "gamma": 60.1}}}, "ground_state": {"method": "r²SCAN", "program": "dft", "energy_above_hull_meV_per_atom": 0, "magnetic_order": "none"}, "run_times": {"this_property": ["The learned potential PET-OMat, first guess at the structure, which DFT may not use (7 atoms): 7 s on 4 vCPUs (AMD EPYC).", "The learned potential PET-OMat, screening and relaxations of candidate slabs, 3 runs (at most 112 atoms): from 28 s (1 face) to 2.8 min (15 faces) on 16 vCPUs (AMD EPYC), summing to 3.8 min.", "r²SCAN relaxation in a fixed cell, 3 runs (cell with vacuum): from 11 s (14 atoms, 60 k-points, 4 steps) to 51 s (42 atoms, 25 k-points, 4 steps) on 16 vCPUs, summing to 92 s.", "r²SCAN single point, 6 runs: from 14 s (14 atoms, 135 k-points, cell with vacuum) to 60 s (28 atoms, 90 k-points, cell with vacuum) on 16 vCPUs, summing to 3.5 min.", "Together these used 2.4 vCPU-hours.", "These runs were for 3 cuts of its faces together."]}}